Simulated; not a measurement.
{"formula": "Ba2MgAu7", "space_group": "P-4m2", "property": "relaxed structure and formation energy", "method": {"name": "r²SCAN", "program": "dft", "known_error": "On alloys and other crystals with few anions or none in our tests, it missed measured formation enthalpies by 0.05 eV per atom and volumes by 1.5% on average. Its competing phases and elements may have used any of our builds. Put on one zero, their energies agreed within 0.13 meV per atom in nine of ten, but about one magnetic run in fifty ended in another state."}, "notes": ["A learned potential took the relaxation's first steps, and DFT finished it. No distortion of lower symmetry was looked for, except any that an order of spins or orbitals brings, so the crystal may be unstable against one.", "The values with spin–orbit coupling rest on a further run, with no atom moved. All the others leave it out.", "The hull is built from a list of measured and predicted phases of these elements, in the same method. Most of those were relaxed by a learned potential and then loosely by DFT, which in a few left the potential's cell as it was.", "In our tests the cohesive energies of 22 transition metals missed by 0.4 eV per atom on average, and a compound carries its elements' errors in proportion.", "The states at the Fermi level are averaged over about 0.1 eV.", "A label such as Au1 counts that element's sites, in the structure's order.", "The formation energy is relative to bcc Ba, hcp Mg and fcc Au.", "Our list of phases has no other structure of this formula, so none was compared."], "structure": {"cell": {"a": 4.461, "c": 12.217}, "sites": [["Ba", "2g", 0, 0.5, 0.2655], ["Mg", "1a", 0, 0, 0], ["Au", "1b", 0.5, 0.5, 0], ["Au", "1c", 0.5, 0.5, 0.5], ["Au", "1d", 0, 0, 0.5], ["Au", "2g", 0, 0.5, 0.64], ["Au", "2g", 0, 0.5, 0.8623]], "relaxed_in": "r²SCAN", "before_relaxation": {"source": "a calculated one from the Alexandria database", "space_group": "P-4m2", "cell": {"a": 4.529, "c": 12.25}, "sites": [["Ba", "2g", 0, 0.5, 0.2649], ["Mg", "1a", 0, 0, 0], ["Au", "1b", 0.5, 0.5, 0], ["Au", "1c", 0.5, 0.5, 0.5], ["Au", "1d", 0, 0, 0.5], ["Au", "2g", 0, 0.5, 0.6397], ["Au", "2g", 0, 0.5, 0.8634]]}}, "values": {"formation_energy_eV_per_atom": -0.571, "energy_above_hull_meV_per_atom": 82, "cohesive_energy_eV_per_atom": 3.55, "band_gap_eV": 0.0, "states_at_fermi_level_per_eV_per_atom": 0.43, "unenhanced_sommerfeld_coefficient_mJ_per_K2_per_mol_of_atoms": 1.0, "density_g_per_cm3": 11.46, "volume_Å3_per_atom": 24.32, "magnetic_order": "none", "formation_energy_with_spin_orbit_eV_per_atom": -0.566, "band_gap_with_spin_orbit_eV": 0.0, "states_at_fermi_level_with_spin_orbit_per_eV_per_atom": 0.44, "dimensions_of_bonding": 3, "is_polar": false, "nearest_neighbours_Å": {"Au–Au": 2.72, "Mg–Au": 2.79, "Ba–Au": 3.36}, "neighbours": {"Ba": "14 Au at 3.36 to 3.94 Å and 2 Mg at 3.94 Å", "Mg": "8 Au (4 at 2.79 and 4 at 3.15 Å) and 4 Ba at 3.94 Å", "Au1": "4 Au at 2.79 Å, 4 Mg at 3.15 Å and 4 Ba at 3.94 Å", "Au2 and Au3": "8 Au (4 at 2.81 and 4 at 3.15 Å) and 4 Ba at 3.63 Å [distorted cuboctahedron]", "Au4": "5 Au (1 at 2.72 and 4 at 2.81 Å) and 4 Ba at 3.36 Å", "Au5": "3 Au (1 at 2.72 and 2 at 2.79 Å), 2 Mg at 2.79 Å and 4 Ba at 3.52 Å"}, "lowest_mixture_of_other_formulas": [{"formula": "BaAu2", "space_group": "P6/mmm", "share_of_atoms": 0.6, "formation_energy_eV_per_atom": -0.816, "structure_is_from": "the Materials Project"}, {"formula": "MgAu3", "space_group": "Cmcm", "share_of_atoms": 0.4, "formation_energy_eV_per_atom": -0.408, "structure_is_from": "the Materials Project"}], "energy_above_that_mixture_meV_per_atom": 82}, "notes_on_the_results": {"notes": ["No lower state came from starting with parallel spins."]}, "run_times": {"relaxation_and_ground_state": ["The learned potential PET-MAD, first guess at the structure, which DFT may not use (10 atoms): 10 s on 4 vCPUs (Intel Xeon).", "r²SCAN single point, 5 runs (10 atoms): from 22 s (128 k-points, light settings) to 57 s (384 k-points) on 4 vCPUs (Intel Xeon), summing to 3.4 min.", "r²SCAN relaxation (10 atoms, 144 k-points, 6 steps): 63 s on 4 vCPUs (Intel Xeon).", "r²SCAN single point with band energies (10 atoms, 196 k-points, bands at 111 k-points): 32 s on 16 vCPUs (Intel Xeon).", "r²SCAN single point with density of states (10 atoms, 147 k-points, 1,176-point k-mesh for the density of states): 29 s on 16 vCPUs (Intel Xeon).", "r²SCAN+SOC single point with density of states (10 atoms, 147 k-points, 1,176-point k-mesh for the density of states): 90 s on 16 vCPUs (Intel Xeon).", "Together these used 59 vCPU-minutes."]}}